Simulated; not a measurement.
{"formula": "CaCuNiF6", "space_group": "P4_2nm", "property": "altermagnetism and spin splitting", "method": {"name": "r²SCAN+U (U = 3 eV on Cu and 2.4 eV on Ni)", "program": "dft", "known_error": "Its classing of a given order agreed with a second analysis for all 137 antiferromagnets in our tests, and r²SCAN overstated the largest splitting by 40% in the one metal that we set against photoemission (Yang et al., arXiv:2405.12575)."}, "notes": ["These values belong to the calculated collinear order, which may well not be the real one, and another order would have others.", "In the calculated order, spins are parallel out to 3.29 Å, and opposed in all of the Cu–Ni pairs at 3.76 Å and in none of the Cu–Cu pairs at 4.81 Å. The real crystal's pattern can be another.", "The remaining notes are on the crystal's structure and ground state.", "In our tests on five chlorides and bromides, the gap in r²SCAN with a U was up to 1.5 eV too narrow. We have tested no fluoride, whose gap may be several eV too narrow.", "r²SCAN+U can choose the wrong magnetic order, or give one to a crystal that really has none.", "Where Cu is beyond divalent, the gap and the moments can be false: r²SCAN with a U gave both to LaCuO₃, whose films are paramagnetic metals (Wang et al., arXiv:2504.07369, 2025)."], "structure": {"cell": {"a": 4.807, "c": 9.785}, "sites": [["Ca", "2a", 0, 0, 0], ["Cu", "2a", 0, 0, 0.3307], ["Ni", "2a", 0, 0, 0.6674], ["F", "4c", 0.1801, 0.1801, 0.5053], ["F", "4c", 0.2153, 0.2153, 0.8207], ["F", "4c", 0.2099, 0.2099, 0.1772]], "relaxed_in": "r²SCAN+U (U = 3 eV on Cu and 2.4 eV on Ni)", "starting_structure": "a calculated one from the Alexandria database"}, "values": {"is_altermagnet": true, "largest_spin_moment_within_a_sphere_μB": 1.74, "wave_type": "d", "mean_splitting_in_the_top_1_eV_of_filled_states_eV": 0.035, "mean_splitting_in_the_bottom_1_eV_of_empty_states_eV": 0.053, "largest_splitting_in_those_filled_states_eV": 0.187, "is_clearly_below_other_sorts_of_order": false, "best_other_order_less_best_altermagnet_meV_per_magnetic_atom": 0.3}, "ground_state": {"method": "r²SCAN+U", "program": "dft", "energy_above_hull_meV_per_atom": 71, "magnetic_order": "antiferromagnetic"}, "notes_on_the_results": {"notes": ["It is an altermagnet, of d-wave type. No translation or inversion takes one spin's atoms to the other's, but a fourfold screw rotation does. So the two spins' bands are split, with a sign that changes across two surfaces through Γ. Of the orders that were searched, the best that isn't an altermagnet lies 0.6 meV per Cu or Ni atom higher. An order that alternates from cell to cell is no altermagnet. For each of the 5 distinct ways to double the cell, the one that is most like this order was also run, with no atom moved from this order's own relaxed structure. The lowest of those, which alternates across the (001) planes, lies within 0.5 meV per Cu or Ni atom of it, which is too close to rank. The energy that is given for the best other order counts the lowest of the doubled cells too.", "The splittings leave out spin–orbit coupling, and are between each band and the same band of the other spin at its k-point. A mean splitting is over a mesh of 1,009 k-points that is skewed to keep off the planes where symmetry allows no splitting. The largest splitting found in the top 1 eV of the filled states is 0.19 eV, between −0.22 and −0.03 eV from the valence top, at a point near k = (0.25, 0.25, 0.5). Bands are paired in order of energy, which understates a splitting where they cross. Here k is in the reciprocal axes of the conventional cell."]}, "run_times": {"this_property": ["r²SCAN+U single point with band energies, 2 runs (18 atoms, 192 k-points, bands at 252 k-points, spin-polarised): 74 to 79 s each on 16 vCPUs (AMD EPYC).", "r²SCAN+U single point, 6 runs (spin-polarised): from 20 s (18 atoms, 128 k-points) to 47 s (36 atoms, 64 k-points) on 16 vCPUs (AMD EPYC), summing to 3.7 min.", "Together these used 1.7 vCPU-hours."]}}